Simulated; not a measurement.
{"formula": "CsFeAlF6", "space_group": "Pnma", "property": "magnetic ground state among collinear orders", "method": {"name": "r²SCAN+U (U = 2.5 eV on Fe)", "program": "dft", "known_error": "On oxides and halides with a U in our tests, it told rightly whether a magnet has a net moment or is an antiferromagnet in 158 of 184, missed measured ordered moments by 0.3 μB on average, and gave an order to 10 of 11 that really have none. Its competing phases and elements may have used any of our builds. Put on one zero, their energies agreed within 0.13 meV per atom in nine of ten, but about one magnetic run in fifty ended in another state."}, "notes": ["The moments are spins alone, and a site's is that within a sphere whose radius is about 0.4 of its atom's shortest bond.", "In our tests on five chlorides and bromides, the gap in r²SCAN with a U was up to 1.5 eV too narrow. We have tested no fluoride, whose gap may be several eV too narrow."], "caution": "Some of these results are doubtful; see the notes after them.", "values": {"magnetic_order": "antiferromagnetic", "kind_of_order_is_decided_in_this_method": true, "net_moment_μB_per_formula_unit": 0.0, "site_moments_μB": {"Fe": [3.44, -3.44]}, "list_of_orders": [{"order": "the ground state's order (spins opposed in all of the Fe–Fe pairs at 3.61 Å, all at 6.23 Å and none at 6.90 Å)", "energy_meV_per_magnetic_atom": -10.9}, {"order": "spins opposed in all of the Fe–Fe pairs at 3.61 Å, half at 6.23 Å and half at 6.90 Å", "energy_meV_per_magnetic_atom": -10.9}, {"order": "spins opposed in all of the Fe–Fe pairs at 3.61 Å, none at 6.23 Å and all at 6.90 Å", "energy_meV_per_magnetic_atom": -10.8}, {"order": "spins opposed in half of the Fe–Fe pairs at 3.61 Å, half at 6.23 Å and all at 6.90 Å", "energy_meV_per_magnetic_atom": -5.5}, {"order": "parallel spins", "energy_meV_per_magnetic_atom": 0}]}, "structure": {"cell": {"a": 7.21, "b": 7.147, "c": 10.196}, "sites": [["Cs", "4c", 0.0168, 0.25, 0.367], ["Fe", "4c", 0.2288, 0.25, 0.7402], ["Al", "4a", 0, 0, 0], ["F", "4c", 0.0278, 0.25, 0.0348], ["F", "4c", 0.4701, 0.25, 0.8351], ["F", "8d", 0.1455, 0.0202, 0.8581], ["F", "8d", 0.2013, 0.5451, 0.0992]], "relaxed_in": "r²SCAN+U (U = 2.5 eV on Fe)", "starting_structure": "a guess, made by putting other elements into another crystal's structure, and relaxing or resizing it with learned potentials"}, "ground_state": {"method": "r²SCAN+U", "program": "dft", "energy_above_hull_meV_per_atom": 0}, "notes_on_the_results": {"notes": ["By their coarse meshes of k-points, the list's energies can be several meV off.", "Spins are opposed in all of the Fe–Fe pairs at 3.61 Å. The spins form alternating (101) layers, 2.9 Å apart.", "This is the lowest state found from 13 collinear starts. The list's distances and energies, per Fe, are from rougher runs with fewer k-points, on the structure relaxed from parallel spins. With the full k-points, and relaxed only where that promised a gain, this state lies 10.9 meV per Fe below parallel spins. Relaxing this order promised next to no gain, so its structure is the one to which the parallel start relaxed. The list leaves out further states, from −5.5 up.", "The electrons with a U may settle in several states, and this is the lowest that a search found in this cell."]}}